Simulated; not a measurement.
{"formula": "NaInO2", "space_group": "R-3m", "property": "relaxed structure and ground state", "method": {"name": "r²SCAN+rVV10", "program": "dft", "in_general": "The crystal is relaxed with density functional theory in a plane-wave PAW code, using r²SCAN+rVV10, with spin. That is r²SCAN, a meta-GGA functional, with the nonlocal rVV10 term for dispersion forces. DFT starts from a learned potential's guess (PET-MAD or PET-OMat) where that lies near the starting structure, and from the starting structure too where the guess goes far. A few collinear magnetic orders are tried wherever a moment survives, and the relaxation keeps the starting symmetry unless such an order lowers it. All this is at 0 K, for perfectly ordered crystals, without zero-point energy, spin–orbit coupling or a Hubbard U."}, "values": {"volume_Å3_per_atom": 12.22, "density_g_per_cm3": 5.77, "formation_energy_eV_per_atom": -1.931, "cohesive_energy_eV_per_atom": 4.3, "band_gap_eV": 2.7, "least_direct_gap_eV": 2.78, "magnetic_order": "none"}, "structure": {"cell": {"a": 3.231, "c": 16.211}, "sites": [["Na", "3a", 0, 0, 0], ["In", "3b", 0, 0, 0.5], ["O", "6c", 0, 0, 0.2386]], "relaxed_in": "r²SCAN+rVV10", "starting_structure": "a calculated one from the Materials Project", "before_relaxation": {"space_group": "R-3m", "cell": {"a": 3.246, "c": 16.278}, "sites": [["Na", "3a", 0, 0, 0], ["In", "3b", 0, 0, 0.5], ["O", "6c", 0, 0, 0.2384]]}}, "notes_on_the_results": {"notes": ["Relaxed NaInO₂: space group R-3m, 4 atoms in the primitive cell, 12.22 Å³ per atom, 5.77 g/cm³", "Neighbours: Na has 6 O at 2.42 Å [NaO₆ octahedron, angles 84 to 96°]. In has 6 O at 2.20 Å [InO₆ octahedron, angles 86 to 94°]. O has 3 In at 2.20 Å and 3 Na at 2.42 Å. The shortest Na–Na distance is 3.23 Å, In–In 3.23 Å and Na–In 3.28 Å.", "Formation energy: −1.931 eV per atom, from bcc Na (space group Im-3m), fcc In (space group Fm-3m) and O₂ molecules.", "Magnetism: no moments survive from a start with parallel spins.", "Band gap (r²SCAN+rVV10): 2.70 eV, indirect, from the zone-boundary point k = (0, 0, 1.5) to Γ. The least direct gap is 2.78 eV, at Γ. Here k is in the reciprocal axes of the conventional cell."]}, "run_times": {"this_calculation": ["r²SCAN+rVV10 single point, 2 runs (4 atoms): 4 s (196 k-points, spin-polarised) and 5 s (864 k-points) on 4 vCPUs (AMD EPYC).", "r²SCAN+rVV10 relaxation (4 atoms, 196 k-points, 5 steps): 5 s on 4 vCPUs (AMD EPYC).", "r²SCAN+rVV10 single point with band energies, 2 runs (4 atoms, 196 k-points): 3 s (bands at 18 k-points) and 4 s (bands at 150 k-points) on 4 vCPUs (AMD EPYC).", "Together these used 84 vCPU-seconds."]}}